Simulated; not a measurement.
{"material": "amorphous Fe₆₀Ni₂₁Zr₁₉", "nominal_atomic_percent": {"Fe": 60.0, "Ni": 21.0, "Zr": 19.0}, "how_its_cells_were_made": "The learned potential PET-OMat-S 1.0 cooled 4 melts of about 100 atoms (starting temperature 1700 to 1900 K) at 13 to 15 K/ps, with its pressure corrected to DFT's, to 45% of their starting temperature, and then to 300 K in a few ps. VASP, in r²SCAN at one k-point, with collinear spin from a ferromagnetic start, then relaxed each glass's atoms and volume at 0 K. So fast a quench leaves more disorder than a real glass has, and the composition may really crystallise or unmix.", "cell": "Number 1 of 4. One cell's values scatter about the glass's.", "atoms_in_the_cell": {"Fe": 60, "Ni": 21, "Zr": 19}, "structure": {"method": "A learned potential's quench, relaxed in r²SCAN by VASP.", "cubic_cell_side_angstrom": 11.095, "positions_angstrom": {"Fe": [[8.76, 9.79, 4.91], [10.28, 7.69, 7.67], [4.66, 4.64, 4.85], [8.47, 4.92, 2.1], [3.99, 8.87, 4.5], [4.76, 0.05, 5.13], [7.11, 4.05, 0.3], [8.8, 3.15, 3.8], [8.63, 0.56, 8.5], [10.43, 10.93, 1.05], [7.13, 5.2, 4.28], [6.65, 3.32, 2.8], [0.79, 5.68, 10.77], [8.22, 0.0, 10.95], [7.74, 2.22, 10.0], [10.55, 8.65, 2.64], [3.7, 6.75, 8.3], [10.21, 6.59, 1.37], [4.87, 8.42, 10.01], [1.45, 10.83, 2.05], [5.87, 9.63, 3.01], [2.6, 2.28, 8.14], [4.71, 6.81, 6.11], [6.58, 1.73, 0.95], [9.52, 2.87, 8.38], [3.13, 6.63, 4.19], [0.79, 1.43, 5.44], [7.98, 6.5, 0.07], [8.55, 6.02, 8.49], [9.53, 5.79, 4.1], [2.32, 10.68, 4.78], [0.77, 6.32, 4.12], [3.54, 1.38, 1.12], [10.42, 8.12, 5.01], [4.57, 4.02, 7.55], [4.17, 2.78, 3.09], [1.72, 6.41, 1.96], [10.93, 5.14, 8.43], [6.31, 5.85, 1.8], [6.21, 2.64, 5.24], [1.85, 1.94, 3.03], [2.33, 4.37, 3.66], [1.31, 6.95, 8.71], [9.38, 9.8, 7.25], [4.92, 1.15, 7.35], [10.94, 10.58, 3.89], [4.14, 5.3, 2.44], [0.49, 2.03, 0.93], [6.1, 6.67, 8.19], [8.93, 2.31, 1.32], [0.78, 3.06, 9.6], [10.09, 1.48, 10.26], [3.69, 10.73, 2.8], [1.74, 8.64, 3.37], [5.57, 7.02, 3.88], [7.12, 10.58, 6.9], [0.02, 0.76, 7.96], [10.06, 7.17, 9.98], [2.72, 8.93, 9.23], [10.08, 10.08, 9.74]], "Ni": [[2.86, 6.75, 10.69], [6.48, 4.94, 6.63], [10.55, 1.65, 3.16], [2.39, 10.99, 7.28], [6.38, 0.21, 9.09], [3.96, 11.07, 9.32], [0.66, 9.44, 8.39], [5.63, 0.98, 2.96], [2.61, 4.69, 9.17], [6.33, 9.12, 5.16], [0.41, 3.04, 7.13], [0.13, 3.69, 4.83], [0.27, 10.2, 6.12], [7.01, 2.32, 7.58], [9.08, 8.84, 0.58], [6.55, 8.24, 0.75], [7.04, 0.45, 4.78], [4.99, 3.61, 1.03], [7.04, 4.3, 8.96], [10.81, 5.99, 6.21], [3.11, 10.03, 0.4]], "Zr": [[4.04, 7.96, 1.69], [5.56, 10.58, 0.4], [2.52, 3.86, 0.64], [9.29, 1.24, 5.81], [7.82, 7.4, 6.2], [7.65, 8.77, 9.26], [9.61, 4.33, 10.64], [2.15, 5.0, 6.49], [4.94, 2.46, 9.8], [1.97, 8.18, 6.31], [8.87, 4.27, 6.31], [11.03, 4.19, 2.33], [1.57, 0.44, 10.17], [8.26, 0.03, 2.62], [5.15, 5.7, 10.42], [4.78, 9.31, 7.44], [8.03, 7.75, 2.94], [3.24, 2.24, 5.51], [0.88, 8.55, 0.26]]}}, "density": {"method": "The volume that VASP's r²SCAN gave after the learned potential's quench.", "known_error": "Against 31 measured amorphous metals it was 3% high on average, and its root-mean-square error in a change was 9%.", "g_per_cm3": 7.68}}